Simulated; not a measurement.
{"formula": "B6O", "space_group": "R-3m", "property": "point defect", "of": {"defect": "Cl on O's site"}, "method": {"name": "r²SCAN supercell at one k-point, searched from several starting structures in PBEsol, relaxed in VASP, given its energies by single points in our DFT code, corrected for its size, and set against HSE06's band edges", "program": "VASP 6.6.1 for the supercells' structures, with our DFT code for their energies, our DFT code for the band edges and the permittivity, and pydefect 0.10.1 for the correction", "known_error": "Twenty donors' levels were 0.15 eV from measured ones on average, but the seven deeper than 0.1 eV were 0.4 off and the worst 1.4; formation energies were 0.5 eV off for Schottky and Frenkel pairs, nearly all in halides, and a like calculation of neutral oxygen vacancies was 0.8 eV off. All those tests but the oxygen vacancies' had VASP's energies for the supercells, and not our DFT code's. The cells weren't relaxed again in our DFT code, which would usually change the energies only slightly."}, "notes": ["Charges from +1 to −1 were calculated, in a supercell of 112 atoms whose images lie 10.3 Å apart. There, at one mean-value k-point, away from Γ, VASP relaxed nine defect structures with PBEsol, and then, with r²SCAN, the best at each charge that the defect held. A relaxation stops, often at its first step in the second functional, once it is predicted to gain under 4 meV more in the first or 8 meV in the second, and that gain is counted. One that runs out of steps may have up to 50 meV left. The size correction (after Kumagai and Oba) uses a static permittivity of 6.2 to 6.3 by axis.", "The remaining notes are on the crystal's structure and ground state.", "The gap in r²SCAN is typically 20 to 30% too narrow, by our tests."], "caution": "Some of these results are doubtful; see the notes after them.", "values": {"host_band_gap_eV": 2.81, "stable_charges": [1, 0], "further_charges_may_be_stable": true, "transition_levels": [{"charges": "+1/0", "above_valence_band_eV": 2.7, "below_conduction_band_eV": 0.11, "kind": "shallow donor"}], "formation_energy_with_fermi_level_at_valence_band_top_eV": {"+1": 0.79, "0": 3.49}, "formation_energy_with_fermi_level_in_mid_gap_eV": 2.19, "growth_for_these_energies": {"favours_the_defect": "most", "chemical_potentials_from_elements_at_0_K_eV": {"Cl": -1.5, "O": -5.27}, "in_equilibrium_with": ["elemental B", "solid BCl₃ from the Materials Project"]}}, "structure": {"cell": {"a": 5.372, "c": 12.28}, "sites": [["B", "18h", 0.1105, 0.8895, 0.3875], ["B", "18h", 0.1581, 0.8419, 0.1404], ["O", "6c", 0, 0, 0.1218]], "relaxed_in": "r²SCAN", "starting_structure": "a measured one from the Crystallography Open Database"}, "ground_state": {"method": "r²SCAN", "program": "our DFT code", "energy_above_hull_meV_per_atom": 0, "magnetic_order": "none"}, "notes_on_the_results": {"notes": ["Aligned by the mean electrostatic potential, HSE06's valence-band top lies 0.47 eV below r²SCAN's, and its conduction-band bottom 0.22 eV above r²SCAN's, whose gap is 2.12 eV with the supercell's settings. Unless it is said below, a deep level stays put while those edges move, so its depth changes by that edge's shift.", "The formation energies and levels are from single points in our DFT code with r²SCAN, at the same k-point, on the structures that VASP relaxed: the perfect cell's and the defect's at a charge of +1. The elements' energies are our DFT code's too, as the chemical potentials are. The structures, the spins, the orbitals that decide which states count and the band masses are VASP's. So are r²SCAN's own gap and band edges above.", "The level (+1/0) is shallow: no deeper state of its electron was found by a search that began in PBEsol, and a hydrogen-like model with a calculated band mass of 0.33 free-electron masses binds it by roughly 0.11 eV.", "At a charge of +1, it has 3 B at 1.79 Å, where O had 3 B at 1.49 Å, and lies 0.4 Å off the site.", "At a charge of −1 the extra electrons spread widely from each of the search's usual starting structures that settled in PBEsol, whose conduction band lies too low. So three distorted starting structures were relaxed again at a k-point where that band lies 0.77 eV higher. None gave a settled structure with those electrons localised in the gap. A DX centre isn't ruled out.", "Cl₂ and O₂ are taken as no richer than at 1000 K and 1 bar, and all else is at 0 K. The supercell's shape and volume were held, and the strain around this Cl reaches its images, so the formation energies may be too high or too low.", "Only the nearest neighbours are listed, so longer bonds may be left out. HSE06 often makes so wide a gap too narrow, by a few tenths of an eV or, in the widest, by over 2 eV, so levels may lie further from one edge or both than is given, and one just inside the true gap may be missed. The edges' error also passes into the formation energies of charged states, and of those with a shallow or localised carrier."]}, "run_times": {"this_property": ["Our DFT code, r²SCAN single point, 3 runs: from 3 s (14 atoms, 108 k-points) to 20 s (112 atoms, 1 k-point, charged cell) on 4 vCPUs, summing to 34 s.", "Our DFT code, HSE06 single point with band energies (14 atoms, 108 k-points, bands at 2 k-points): 18 s on 16 vCPUs (AMD EPYC).", "Our DFT code, r²SCAN single point with band energies (14 atoms, 6×6×6 k-mesh, bands at 4 k-points): 3 s on 4 vCPUs (AMD EPYC 9R45).", "Our DFT code, r²SCAN DFPT Γ-point phonons, permittivity and Born charges with their ground state (14 atoms, 175 k-points, further k-points of its own for the field's response): 12 s on 16 vCPUs (AMD EPYC).", "pydefect, finite-size charge corrections, 8 runs: 2 to 4 s each on 4 vCPUs (AMD EPYC), summing to 22 s.", "Its runs, timed or not, include those on the perfect crystal, and any on an element, but not those behind its hull of competing phases."]}}